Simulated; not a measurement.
{"formula": "Rb2ZrSi3O9", "space_group": "P6_3/m", "property": "spin–orbit splittings at the band edges", "method": {"name": "r²SCAN with spin–orbit coupling", "program": "dft", "known_error": "In our tests on 11 semiconductors with no atom heavier than tellurium, r²SCAN's split-off energies were typically 5% under the measured ones (in Carrier and Wei, arXiv:cond-mat/0403409), while its gaps are usually too narrow, and its spin splittings have had only one test against measurement (Sakano et al., arXiv:1205.3005)."}, "notes": ["The bands, and so the gap, were made self-consistent with spin–orbit coupling, with no atom moved.", "The crystal has an inversion, which with time reversal keeps every level twofold, so no band's spins are split.", "The remaining notes are on the crystal's structure and ground state.", "The gap in r²SCAN is typically 20 to 30% too narrow, by our tests."], "structure": {"cell": {"a": 7.065, "c": 10.265}, "sites": [["Rb", "4f", "1/3", "2/3", 0.0589], ["Zr", "2b", 0, 0, 0], ["Si", "6h", 0.3873, 0.1359, 0.25], ["O", "6h", 0.4948, 0.4035, 0.25], ["O", "12i", 0.034, 0.777, 0.6172]], "relaxed_in": "r²SCAN", "starting_structure": "a guess, made by putting other elements into another crystal's structure, and relaxing or resizing it with learned potentials"}, "values": {"r²SCAN_gap_without_the_coupling_eV": 5.63, "r²SCAN_gap_with_the_coupling_eV": 5.63, "valence_top_at": "M", "conduction_bottom_at": "Γ", "valence_spin_splitting_meV": 0, "valence_spin_splitting_coefficient_α_eV_Å": 0, "conduction_spin_splitting_meV": 0, "conduction_spin_splitting_coefficient_α_eV_Å": 0}, "ground_state": {"method": "r²SCAN", "program": "dft", "energy_above_hull_meV_per_atom": 0, "magnetic_order": "none"}, "notes_on_the_results": {"notes": ["Without the coupling, neither edge is a threefold level that lies clear of the other bands, so no split-off energy is given."]}, "run_times": {"this_property": ["r²SCAN+SOC single point with band energies (30 atoms, 48 k-points, with a search for the band edges over many further k-points): 17 s on 16 vCPUs (Intel Xeon)."]}}